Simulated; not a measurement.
{"material": "Pd₃Sn on ZnO(000-1)", "family": "contacts to zinc oxide and gallium oxide", "design": {"semiconductor": "ZnO", "face": "(000-1)", "contact": "Pd3Sn"}, "name": "Pd₃Sn on ZnO(000-1)", "semiconductor": "ZnO", "semiconductor_face": "(000-1)", "contact": "Pd3Sn", "contact_structure": "relaxed from COD 9004160", "contact_space_group": "Pm-3m", "spin": "none, so any magnetic order is left out", "terminating_element": null, "segregated_element": null, "method": "Periodic cells of alternating semiconductor and contact, each with two interfaces and its own orientation of the contact, which takes the strain. The learned potential PET-MAD chose each cell's endings and arrangement. Our DFT code then relaxed all but the semiconductor's middle in r²SCAN (PAW, 480 eV). A barrier joins r²SCAN's Fermi level to the bulk's HSE06 band edges through the electrostatic potential in that middle, with spin–orbit coupling in the valence edge. It is the named face's, and the interface energy is the mean of that face's and the opposite one's. The interface energy is against the bulk semiconductor and the strained contact, whose strain energy is the learned potential's, at the chemical potentials given, which are in the middle of any range that is left free, and against the pure element for any added atoms. That with no reservoir has each cell at the potentials that favour it least, of those that the two crystals allow. A relaxation has settled once its forces are under 0.12 eV/Å and the next step promises under 0.03 eV, or once they are under 0.35 eV/Å and two steps have gained under 0.03 eV.", "check_against_measurements": {"summary": "This method failed its comparison with measurements on such contacts. Against published electron barriers of 28 contacts on ZnO and β-Ga₂O₃, it was 0.57 eV off (root mean square), and 0.28 eV too low on average. The difference between two contacts was 0.75 eV off, which is worse than the 0.25 eV of predicting none, as it makes barriers vary with the metal far more than measured ones do. Compounds and interface energies are unchecked. That comparison came before the search was made to favour stoichiometric faces, and a rerun of most of its cases was still worse than predicting none. The calculated gaps of ZnO and β-Ga₂O₃ are only 2.50 and 4.19 eV, against a measured 3.35 (as quoted in Allen's thesis, University of Canterbury, 2008) and 4.88 (as quoted by Mock et al., Physical Review B 96, 245205, 2017), so hole barriers are probably too low. So these values are this method's, and aren't known to be a real contact's.", "properties": {}}, "notes": ["on this polar face the barrier is rough, as the potential's slope in the semiconductor's middle is followed in a straight line to the face", "every interface is clean and at 0 K; the search lets the outer 3 to 4 Å of each crystal mix, which for a reactive metal can take up most or all of the contact, as that may be only 11 Å thick", "the search is short and can miss the lowest arrangement, and the barriers have no image lowering or band bending", "the k-mesh is shifted to leave out the zone's centre, so states at a band's very edge aren't sampled; a negative barrier means that the Fermi level lies in the band, and its size is rough", "VASP supplied the band edges' small steps from the k-mesh to the true extrema, and the spin–orbit shift", "in choosing the cells, any more or less O than a stoichiometric face has was priced at whichever end of the semiconductor's range of chemical potentials favours it least", "the search could add or remove outer atoms, so the element that meets the contact needn't be the one that usually ends this face"], "caution": "Some of these results are doubtful; see the notes after them.", "electron_barrier_eV": 0.58, "hole_barrier_eV": 1.92, "hse06_band_gap_eV": 2.5, "interface_energy_J_per_m2": 1.24, "interface_energy_with_no_reservoir_J_per_m2": 1.27, "values_are": "means over the cells", "cells_without_a_result": 0, "barrier_standard_error_eV": 0.46, "barrier_standard_error_is": "from these cells' scatter", "chemical_potentials_against_the_elements_eV": {"Zn": -1.64, "O": -1.64, "Pd": -0.36, "Sn": -1.08}, "cells": [{"contact_face": "(111)", "contact_strains_percent": [-0.9, -0.9], "area_angstrom2": 27.3, "formula": "O27Pd18Sn6Zn27", "electron_barrier_eV": 1.05, "hole_barrier_eV": 1.45, "interface_energy_J_per_m2": 1.26, "rough_electron_barrier_at_the_opposite_face_eV": 0.34, "k_mesh": [6, 6, 1], "largest_force_eV_per_angstrom": 0.115, "relaxation_settled": true, "thickest_mixed_layer_angstrom": 0.0, "contact_atoms": 24, "contact_atoms_over_3.6_angstrom_from_the_semiconductors": 16, "structure_from_the_learned_potential": {"lattice_angstrom": [[4.858, 2.805, 0.0], [-4.858, 2.805, 0.0], [2.33, 1.13, 37.754]], "species": ["Pd", "Sn", "Pd", "Pd", "Sn", "Pd", "Pd", "Pd", "Zn", "Zn", "O", "O", "O", "Zn", "Zn", "Zn", "Zn", "O", "O", "O", "Zn", "Zn", "Zn", "O", "O", "O", "Zn", "Zn", "Zn", "O", "O", "O", "Zn", "Zn", "Zn", "O", "O", "O", "Zn", "Zn", "Zn", "O", "O", "O", "Zn", "Zn", "Zn", "O", "O", "O", "Zn", "Zn", "Zn", "O", "O", "O", "Zn", "Zn", "Zn", "O", "O", "O", "Sn", "Pd", "Pd", "Pd", "Pd", "Pd", "Sn", "Pd", "Pd", "Pd", "Sn", "Pd", "Pd", "Pd", "Sn", "Pd"], "cartesian_positions_angstrom": [[0.833, 1.407, -15.546], [-1.608, 2.805, -15.486], [3.238, 2.818, -15.556], [0.812, 4.191, -15.544], [0.01, 5.608, -13.311], [-2.389, 4.229, -13.147], [0.012, 2.766, -13.146], [2.408, 4.222, -13.147], [-1.617, 2.815, -10.944], [1.622, 2.815, -10.912], [-3.2, 3.774, -10.116], [3.204, 3.772, -10.116], [0.004, 3.711, -10.117], [0.002, 5.623, -10.404], [-3.2, 3.768, -8.12], [-1.655, 0.964, -8.12], [0.001, 3.705, -8.123], [-4.856, 2.813, -7.575], [1.62, 2.813, -7.491], [-1.617, 2.813, -7.491], [-1.619, 2.808, -5.505], [0.0, 0.003, -5.568], [1.619, 2.808, -5.506], [1.609, 0.933, -4.916], [-1.608, 0.933, -4.916], [0.0, 3.756, -4.916], [1.619, 0.935, -2.929], [-1.619, 0.935, -2.929], [0.0, 3.74, -2.929], [-1.619, 2.805, -2.296], [0.0, 0.0, -2.296], [1.619, 2.805, -2.296], [-1.619, 2.805, -0.316], [0.0, 0.0, -0.316], [1.619, 2.805, -0.316], [1.619, 0.935, 0.316], [-1.619, 0.935, 0.316], [0.0, 3.74, 0.316], [1.619, 0.935, 2.296], [-1.619, 0.935, 2.296], [0.0, 3.74, 2.296], [-1.619, 2.805, 2.929], [0.0, 0.0, 2.929], [1.619, 2.805, 2.929], [-1.623, 2.797, 4.91], [-0.001, -0.007, 4.913], [1.618, 2.798, 4.899], [1.618, 0.934, 5.537], [-1.625, 0.927, 5.536], [0.002, 3.729, 5.533], [3.216, 3.718, 7.515], [0.015, 3.707, 7.509], [1.62, 0.95, 7.515], [-0.002, 5.593, 8.088], [-1.624, 2.792, 8.11], [1.619, 2.798, 8.217], [0.045, 5.551, 10.041], [-1.646, 2.826, 10.075], [1.599, 2.781, 10.225], [-3.258, 3.69, 10.724], [-0.049, 3.734, 10.734], [-1.55, 0.937, 10.736], [-1.012, 1.108, 12.82], [-0.862, 3.889, 12.865], [-3.396, 2.614, 12.927], [1.511, 2.526, 13.008], [-1.68, 2.523, 15.207], [3.208, 2.513, 15.221], [0.744, 3.958, 15.173], [0.755, 1.141, 15.307], [2.322, 3.932, 17.518], [-0.106, 2.546, 17.561], [-2.515, 3.933, 17.556], [-0.099, 5.336, 17.575], [-0.891, 3.931, 19.902], [-3.323, 2.53, 19.886], [-0.897, 1.131, 19.845], [1.539, 2.536, 19.882]]}, "structure_relaxed_in_r2scan": {"lattice_angstrom": [[4.858, 2.805, 0.0], [-4.858, 2.805, 0.0], [2.319, 1.134, 37.748]], "species": ["Pd", "Sn", "Pd", "Pd", "Sn", "Pd", "Pd", "Pd", "Zn", "Zn", "O", "O", "O", "Zn", "Zn", "Zn", "Zn", "O", "O", "O", "Zn", "Zn", "Zn", "O", "O", "O", "Zn", "Zn", "Zn", "O", "O", "O", "Zn", "Zn", "Zn", "O", "O", "O", "Zn", "Zn", "Zn", "O", "O", "O", "Zn", "Zn", "Zn", "O", "O", "O", "Zn", "Zn", "Zn", "O", "O", "O", "Zn", "Zn", "Zn", "O", "O", "O", "Sn", "Pd", "Pd", "Pd", "Pd", "Pd", "Sn", "Pd", "Pd", "Pd", "Sn", "Pd", "Pd", "Pd", "Sn", "Pd"], "cartesian_positions_angstrom": [[0.843, 1.405, -15.538], [-1.605, 2.801, -15.518], [3.231, 2.821, -15.552], [0.811, 4.181, -15.532], [-0.003, 5.607, -13.328], [-2.385, 4.224, -13.154], [-0.006, 2.753, -13.151], [2.392, 4.234, -13.152], [-1.618, 2.808, -10.986], [1.62, 2.808, -10.932], [-3.203, 3.767, -10.112], [3.202, 3.761, -10.112], [0.005, 3.703, -10.113], [0.002, 5.615, -10.416], [-3.198, 3.766, -8.137], [-1.659, 0.962, -8.137], [0.0, 3.697, -8.138], [-4.858, 2.808, -7.569], [1.62, 2.808, -7.476], [-1.618, 2.808, -7.476], [-1.619, 2.807, -5.507], [0.0, 0.002, -5.576], [1.619, 2.807, -5.507], [1.609, 0.931, -4.905], [-1.608, 0.931, -4.905], [0.0, 3.754, -4.905], [1.619, 0.935, -2.929], [-1.619, 0.935, -2.929], [0.0, 3.74, -2.929], [-1.619, 2.805, -2.296], [0.0, 0.0, -2.296], [1.619, 2.805, -2.296], [-1.619, 2.805, -0.316], [0.0, 0.0, -0.316], [1.619, 2.805, -0.316], [1.619, 0.935, 0.316], [-1.619, 0.935, 0.316], [0.0, 3.74, 0.316], [1.619, 0.935, 2.296], [-1.619, 0.935, 2.296], [0.0, 3.74, 2.296], [-1.619, 2.805, 2.929], [0.0, 0.0, 2.929], [1.619, 2.805, 2.929], [-1.62, 2.8, 4.916], [0.004, -0.005, 4.919], [1.622, 2.797, 4.903], [1.622, 0.935, 5.532], [-1.622, 0.928, 5.524], [0.007, 3.73, 5.523], [3.224, 3.722, 7.508], [0.025, 3.709, 7.506], [1.628, 0.951, 7.522], [0.001, 5.593, 8.07], [-1.611, 2.792, 8.094], [1.629, 2.802, 8.198], [0.044, 5.563, 10.034], [-1.622, 2.828, 10.071], [1.618, 2.78, 10.227], [-3.245, 3.688, 10.673], [-0.025, 3.742, 10.728], [-1.543, 0.947, 10.718], [-1.057, 1.096, 12.829], [-0.879, 3.885, 12.864], [-3.414, 2.626, 12.961], [1.479, 2.521, 13.058], [-1.672, 2.518, 15.197], [3.214, 2.509, 15.222], [0.741, 3.963, 15.198], [0.747, 1.133, 15.328], [2.318, 3.935, 17.516], [-0.114, 2.549, 17.563], [-2.52, 3.932, 17.549], [-0.111, 5.335, 17.588], [-0.89, 3.923, 19.916], [-3.327, 2.53, 19.889], [-0.905, 1.131, 19.84], [1.542, 2.533, 19.878]]}}, {"contact_face": "(100)", "contact_strains_percent": [-0.9, -4.6], "area_angstrom2": 45.4, "formula": "O45Pd35Sn12Zn45", "electron_barrier_eV": 0.12, "hole_barrier_eV": 2.38, "interface_energy_J_per_m2": 1.21, "rough_electron_barrier_at_the_opposite_face_eV": 0.85, "k_mesh": [6, 4, 1], "largest_force_eV_per_angstrom": 0.104, "relaxation_settled": true, "thickest_mixed_layer_angstrom": 0.0, "contact_atoms": 47, "contact_atoms_over_3.6_angstrom_from_the_semiconductors": 36, "structure_from_the_learned_potential": {"lattice_angstrom": [[4.858, 2.805, 0.0], [-6.478, 5.61, 0.0], [-2.173, 1.875, 40.21]], "species": ["Sn", "Pd", "Pd", "Sn", "Sn", "Pd", "Pd", "Pd", "Pd", "Pd", "Pd", "Pd", "Zn", "Zn", "Zn", "Zn", "Zn", "O", "O", "O", "O", "O", "Zn", "Zn", "Zn", "Zn", "Zn", "O", "O", "O", "O", "O", "Zn", "Zn", "Zn", "Zn", "Zn", "O", "O", "O", "O", "O", "Zn", "Zn", "Zn", "Zn", "Zn", "O", "O", "O", "O", "O", "Zn", "Zn", "Zn", "Zn", "Zn", "O", "O", "O", "O", "O", "Zn", "Zn", "Zn", "Zn", "Zn", "O", "O", "O", "O", "O", "Zn", "Zn", "Zn", "Zn", "Zn", "O", "O", "O", "O", "O", "Zn", "Zn", "Zn", "Zn", "Zn", "O", "O", "O", "O", "O", "Zn", "Zn", "Zn", "Zn", "Zn", "O", "O", "O", "O", "O", "Pd", "Pd", "Sn", "Sn", "Sn", "Pd", "Pd", "Pd", "Pd", "Pd", "Pd", "Pd", "Sn", "Pd", "Sn", "Pd", "Sn", "Pd", "Pd", "Pd", "Pd", "Pd", "Pd", "Pd", "Sn", "Pd", "Sn", "Pd", "Sn", "Pd", "Pd", "Pd", "Pd", "Pd", "Pd"], "cartesian_positions_angstrom": [[1.608, 2.77, -14.935], [-3.509, 6.058, -15.008], [0.28, 5.113, -15.007], [-2.151, 3.714, -14.916], [-1.078, 7.457, -14.912], [-0.828, 1.366, -14.957], [-1.609, 5.579, -12.966], [-4.044, 4.19, -12.967], [2.119, 4.634, -12.909], [-0.275, 3.242, -12.93], [1.067, 0.896, -12.931], [3.464, 2.277, -12.906], [-3.248, 5.679, -10.883], [1.635, 2.819, -10.87], [0.045, 5.581, -10.867], [-1.627, 2.828, -10.715], [-1.616, 8.413, -10.708], [-3.244, 3.789, -10.13], [-1.591, 6.53, -10.128], [1.627, 0.967, -10.112], [0.025, 3.742, -10.112], [3.228, 3.746, -10.087], [-3.246, 3.76, -8.141], [-1.612, 6.537, -8.14], [1.627, 0.948, -8.122], [0.01, 3.747, -8.122], [3.231, 3.742, -8.102], [-1.614, 8.414, -7.523], [-1.622, 2.82, -7.522], [0.008, 5.616, -7.514], [-3.234, 5.622, -7.512], [1.616, 2.809, -7.495], [-3.236, 5.613, -5.528], [-1.621, 2.811, -5.534], [0.002, 5.615, -5.53], [0.002, 0.0, -5.535], [1.618, 2.807, -5.514], [1.62, 0.935, -4.908], [-3.238, 3.744, -4.909], [-1.618, 6.549, -4.909], [3.243, 3.746, -4.912], [-0.003, 3.746, -4.908], [1.619, 0.935, -2.929], [-3.239, 3.74, -2.929], [-1.619, 6.545, -2.929], [3.239, 3.74, -2.929], [0.0, 3.74, -2.929], [-3.239, 5.61, -2.296], [-1.619, 2.805, -2.296], [0.0, 5.61, -2.296], [0.0, 0.0, -2.296], [1.619, 2.805, -2.296], [-3.239, 5.61, -0.316], [-1.619, 2.805, -0.316], [0.0, 5.61, -0.316], [0.0, 0.0, -0.316], [1.619, 2.805, -0.316], [1.619, 0.935, 0.316], [-3.239, 3.74, 0.316], [-1.619, 6.545, 0.316], [3.239, 3.74, 0.316], [0.0, 3.74, 0.316], [1.619, 0.935, 2.296], [-3.239, 3.74, 2.296], [-1.619, 6.545, 2.296], [3.239, 3.74, 2.296], [0.0, 3.74, 2.296], [-3.239, 5.61, 2.929], [-1.619, 2.805, 2.929], [0.0, 5.61, 2.929], [0.0, 0.0, 2.929], [1.619, 2.805, 2.929], [-3.242, 5.607, 4.903], [-1.619, 2.795, 4.9], [-0.002, 5.604, 4.903], [-0.006, 0.001, 4.9], [1.62, 2.802, 4.893], [1.614, 0.939, 5.543], [-3.235, 3.734, 5.53], [-1.62, 6.547, 5.53], [3.231, 3.733, 5.561], [0.003, 3.729, 5.543], [0.011, 3.713, 7.504], [1.607, 0.948, 7.504], [3.216, 3.72, 7.527], [-3.225, 3.727, 7.497], [-1.619, 6.553, 7.496], [0.0, 5.591, 8.098], [-3.25, 5.611, 8.099], [-0.004, 0.013, 8.16], [-1.605, 2.786, 8.159], [1.611, 2.794, 8.25], [-0.001, 5.634, 10.055], [-3.208, 5.582, 10.057], [-6.462, 5.6, 10.122], [-1.612, 2.809, 10.121], [1.582, 2.774, 10.222], [-1.63, 6.543, 10.628], [-3.238, 3.717, 10.628], [3.242, 3.733, 10.825], [-0.022, 3.766, 10.86], [-4.838, 6.498, 10.861], [-3.077, 3.422, 12.853], [-1.81, 6.834, 12.855], [-4.441, 5.769, 12.904], [-0.457, 4.479, 12.904], [3.233, 3.728, 12.969], [2.684, 1.855, 14.857], [-1.094, 2.788, 14.862], [1.338, 4.19, 14.854], [0.252, 0.452, 14.864], [-0.018, 6.526, 15.004], [-2.448, 5.124, 15.005], [-2.971, 3.225, 17.008], [-0.558, 4.661, 16.994], [0.795, 2.32, 16.948], [3.223, 3.722, 16.994], [-1.923, 7.022, 17.01], [-4.331, 5.587, 16.995], [-0.016, 6.525, 19.056], [1.33, 4.182, 19.055], [-1.088, 2.786, 19.054], [0.257, 0.454, 19.057], [2.677, 1.852, 19.058], [-2.446, 5.123, 19.056], [-2.982, 3.249, 21.111], [-0.555, 4.655, 21.13], [0.792, 2.321, 21.119], [3.225, 3.718, 21.126], [-1.904, 6.991, 21.114], [-4.333, 5.59, 21.127], [-0.01, 6.523, 23.18], [1.334, 4.189, 23.184], [-1.102, 2.781, 23.185], [0.258, 0.447, 23.176], [2.688, 1.851, 23.178], [-2.449, 5.115, 23.183]]}, "structure_relaxed_in_r2scan": {"lattice_angstrom": [[4.858, 2.805, 0.0], [-6.478, 5.61, 0.0], [-2.168, 1.879, 40.195]], "species": ["Sn", "Pd", "Pd", "Sn", "Sn", "Pd", "Pd", "Pd", "Pd", "Pd", "Pd", "Pd", "Zn", "Zn", "Zn", "Zn", "Zn", "O", "O", "O", "O", "O", "Zn", "Zn", "Zn", "Zn", "Zn", "O", "O", "O", "O", "O", "Zn", "Zn", "Zn", "Zn", "Zn", "O", "O", "O", "O", "O", "Zn", "Zn", "Zn", "Zn", "Zn", "O", "O", "O", "O", "O", "Zn", "Zn", "Zn", "Zn", "Zn", "O", "O", "O", "O", "O", "Zn", "Zn", "Zn", "Zn", "Zn", "O", "O", "O", "O", "O", "Zn", "Zn", "Zn", "Zn", "Zn", "O", "O", "O", "O", "O", "Zn", "Zn", "Zn", "Zn", "Zn", "O", "O", "O", "O", "O", "Zn", "Zn", "Zn", "Zn", "Zn", "O", "O", "O", "O", "O", "Pd", "Pd", "Sn", "Sn", "Sn", "Pd", "Pd", "Pd", "Pd", "Pd", "Pd", "Pd", "Sn", "Pd", "Sn", "Pd", "Sn", "Pd", "Pd", "Pd", "Pd", "Pd", "Pd", "Pd", "Sn", "Pd", "Sn", "Pd", "Sn", "Pd", "Pd", "Pd", "Pd", "Pd", "Pd"], "cartesian_positions_angstrom": [[1.599, 2.764, -14.977], [-3.508, 6.065, -15.003], [0.283, 5.105, -15.003], [-2.15, 3.713, -14.957], [-1.077, 7.458, -14.951], [-0.841, 1.358, -14.949], [-1.604, 5.581, -12.99], [-4.04, 4.193, -12.993], [2.118, 4.636, -12.911], [-0.274, 3.243, -12.941], [1.065, 0.896, -12.941], [3.462, 2.273, -12.91], [-3.243, 5.673, -10.907], [1.637, 2.817, -10.886], [0.048, 5.582, -10.894], [-1.627, 2.818, -10.73], [-1.621, 8.41, -10.725], [-3.24, 3.785, -10.121], [-1.588, 6.529, -10.12], [1.628, 0.962, -10.108], [0.024, 3.739, -10.106], [3.228, 3.74, -10.072], [-3.248, 3.759, -8.157], [-1.612, 6.533, -8.156], [1.626, 0.946, -8.139], [0.01, 3.744, -8.138], [3.23, 3.739, -8.109], [-1.613, 8.41, -7.511], [-1.624, 2.819, -7.51], [0.008, 5.613, -7.501], [-3.236, 5.62, -7.499], [1.614, 2.804, -7.481], [-3.237, 5.612, -5.534], [-1.621, 2.811, -5.54], [0.001, 5.614, -5.535], [0.002, -0.001, -5.541], [1.617, 2.806, -5.518], [1.619, 0.933, -4.895], [-3.238, 3.743, -4.896], [-1.618, 6.547, -4.897], [3.243, 3.744, -4.9], [-0.003, 3.744, -4.896], [1.619, 0.935, -2.929], [-3.239, 3.74, -2.929], [-1.619, 6.545, -2.929], [3.239, 3.74, -2.929], [0.0, 3.74, -2.929], [-3.239, 5.61, -2.296], [-1.619, 2.805, -2.296], [0.0, 5.61, -2.296], [0.0, 0.0, -2.296], [1.619, 2.805, -2.296], [-3.239, 5.61, -0.316], [-1.619, 2.805, -0.316], [0.0, 5.61, -0.316], [0.0, 0.0, -0.316], [1.619, 2.805, -0.316], [1.619, 0.935, 0.316], [-3.239, 3.74, 0.316], [-1.619, 6.545, 0.316], [3.239, 3.74, 0.316], [0.0, 3.74, 0.316], [1.619, 0.935, 2.296], [-3.239, 3.74, 2.296], [-1.619, 6.545, 2.296], [3.239, 3.74, 2.296], [0.0, 3.74, 2.296], [-3.239, 5.61, 2.929], [-1.619, 2.805, 2.929], [0.0, 5.61, 2.929], [0.0, 0.0, 2.929], [1.619, 2.805, 2.929], [-3.24, 5.607, 4.911], [-1.617, 2.794, 4.907], [-0.0, 5.605, 4.911], [-0.005, 0.003, 4.907], [1.623, 2.804, 4.897], [1.614, 0.941, 5.536], [-3.232, 3.733, 5.525], [-1.619, 6.549, 5.525], [3.232, 3.732, 5.559], [0.005, 3.728, 5.536], [0.016, 3.71, 7.511], [1.607, 0.954, 7.511], [3.216, 3.72, 7.541], [-3.218, 3.727, 7.507], [-1.614, 6.559, 7.508], [0.004, 5.59, 8.076], [-3.248, 5.613, 8.076], [-0.0, 0.016, 8.153], [-1.6, 2.786, 8.153], [1.612, 2.794, 8.254], [0.006, 5.629, 10.046], [-3.211, 5.591, 10.046], [-6.457, 5.606, 10.133], [-1.605, 2.81, 10.132], [1.585, 2.776, 10.249], [-1.622, 6.54, 10.595], [-3.237, 3.726, 10.595], [3.247, 3.735, 10.83], [-0.027, 3.783, 10.866], [-4.825, 6.487, 10.866], [-3.045, 3.362, 12.859], [-1.838, 6.887, 12.858], [-4.424, 5.734, 12.93], [-0.479, 4.504, 12.93], [3.233, 3.726, 13.0], [2.684, 1.852, 14.85], [-1.097, 2.783, 14.859], [1.33, 4.183, 14.85], [0.258, 0.45, 14.859], [-0.017, 6.522, 14.975], [-2.447, 5.123, 14.973], [-2.97, 3.224, 16.966], [-0.56, 4.662, 16.999], [0.798, 2.317, 16.904], [3.223, 3.719, 17.015], [-1.921, 7.019, 16.968], [-4.328, 5.581, 17.0], [-0.016, 6.522, 19.03], [1.33, 4.18, 19.031], [-1.085, 2.785, 19.024], [0.26, 0.452, 19.031], [2.676, 1.847, 19.031], [-2.444, 5.12, 19.037], [-2.982, 3.249, 21.076], [-0.554, 4.654, 21.123], [0.791, 2.318, 21.085], [3.225, 3.717, 21.107], [-1.9, 6.991, 21.079], [-4.333, 5.59, 21.118], [-0.008, 6.523, 23.157], [1.337, 4.188, 23.165], [-1.107, 2.78, 23.165], [0.258, 0.449, 23.165], [2.691, 1.85, 23.153], [-2.448, 5.115, 23.168]]}}], "notes_on_the_results": {"notes": ["at electron barriers under 0.37 eV the Fermi level is inside r²SCAN's own conduction band, whose electrons may hold the barrier up", "the search could add or remove atoms at the chemical potentials given, as if from a reservoir, and the interface energy includes what that gained; had the two crystals been their only source, with pure elements left over, the same cells would give 1.27 J/m², or less if those elements reacted in turn"]}, "run_times": ["structure search with the learned potential PET-MAD, 2 runs (78 to 137 atoms): 265 to 399 s each on 16 vCPUs (Intel Xeon).", "r²SCAN relaxation in our DFT code, 2 runs (78 to 137 atoms): 136 to 214 s each on 16 vCPUs (Intel Xeon).", "r²SCAN single point in our DFT code (78 atoms): 278 s on 16 vCPUs (Intel Xeon).", "r²SCAN single point in our DFT code (137 atoms): 343 s on 16 vCPUs (Intel Xeon)."]}